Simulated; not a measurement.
{"formula": "RbKPuO4", "space_group": "Cmcm", "property": "refractive index and optical absorption", "method": {"name": "r²SCAN by independent particles, moved to HSE06's gap, without excitons, local fields, phonons or spin–orbit coupling", "program": "dft", "known_error": "We have no test on magnets, and in our tests on 54 other crystals with direct gaps over 1.2 eV, it missed the refractive index measured below the gap by 3% on average."}, "notes": ["Spin–orbit coupling, which is left out, splits a partly filled f shell, and may change the gap and this spectrum markedly.", "The onsets share the error of HSE06's gap. We have no test on such magnets, and in our tests on four magnetic dioxides of actinides HSE06 missed the measured gap by 0.3 eV on average.", "Coordinates of k are in the reciprocal axes of the conventional cell.", "The remaining notes are on the crystal's structure and ground state.", "A partly filled 5f shell has several states in r²SCAN, and a calculation can end in one that is up to 0.1 eV per atom above the lowest, with another gap and another ranking of the magnetic orders.", "r²SCAN puts the filled 5f levels of plutonium too high and the empty ones too low, so the real gap may be much wider than r²SCAN's, as it was by 1.5 to 2 eV in our tests of three dioxides.", "With spin–orbit coupling a gap in r²SCAN is usually too narrow, so it needn't be nearer the real one than the gap without.", "r²SCAN can choose the wrong magnetic order, or give one to a crystal that really has none."], "caution": "Some of these results are doubtful; see the notes after them.", "values": {"refractive_index_at_long_wavelengths": 1.92, "electronic_permittivity": 3.7, "refractive_index_at_589_nm": 1.99, "refractive_index_at_589_nm_by_polarisation": {"along a": 2.0, "along b": 1.97, "along c": 2.0}, "birefringence_at_long_wavelengths": 0.012, "birefringence_at_589_nm": 0.029, "abbe_number": null, "onset_of_direct_absorption_at_1_per_μm_eV": 2.83, "onset_above_band_gap_eV": 0.31, "onset_of_direct_absorption_at_10_per_μm_eV": 3.81, "direct_absorption_at_589_nm_per_μm": 0, "efficiency_of_an_ideal_solar_cell_0.5_μm_thick_by_direct_absorption_percent": 3.4}, "structure": {"cell": {"a": 6.139, "b": 13.407, "c": 6.141}, "sites": [["Rb", "4c", 0, 0.098, 0.25], ["K", "4c", 0, 0.3931, 0.25], ["Pu", "4c", 0, 0.7484, 0.25], ["O", "4c", 0, 0.6076, 0.25], ["O", "4c", 0, 0.8882, 0.25], ["O", "8d", 0.25, 0.25, 0]], "relaxed_in": "r²SCAN", "starting_structure": "a calculated one from the Alexandria database"}, "ground_state": {"method": "r²SCAN", "program": "dft", "energy_above_hull_meV_per_atom": 0, "magnetic_order": "antiferromagnetic"}, "notes_on_the_results": {"notes": ["Every transition is moved up by 1.87 eV, which makes the least direct gap 2.81 eV, as in HSE06. The band gap in HSE06 is 2.52 eV, and without phonons nothing is absorbed between the two.", "The transition across r²SCAN's least direct gap, at the zone-boundary point k = (0, 1, 0), is forbidden or nearly so: its Kane energy 2|p|²/m is under 0.01 eV. No transition at that point up to 3.0 eV higher has a mean Kane energy of 1 eV.", "Some polarisation reaches 1 per μm at 2.81 eV, but from 3.04 to 3.44 eV none does, and only at 3.81 eV do they all. By axis, it is first reached at 2.85 eV along a, 3.80 eV along b and 2.81 eV along c. In between, the strongest absorption falls back to 0.00 per μm, at 3.34 eV.", "Up to 10 eV, the mean ε₂, smoothed by 0.1 eV, has 7 peaks, of which the lowest in energy and the most prominent are 1.9 at 4.1 eV, 2.7 at 4.7 eV, 3.3 at 6.5 eV and 3.5 at 9.4 eV.", "The mean index rises by 0.0640 from 656 to 486 nm, for an Abbe number of 15.5, which doesn't count, since with phonons the crystal would absorb some of that light across its indirect gap.", "Sunlight (AM1.5G) offers 5.9 mA/cm² above the band gap of 2.52 eV, of which a film 500 nm thick on a mirror, with no reflection at its front, absorbs 1.7 by direct transitions. With only the radiative loss of a perfect absorber with that gap, a film's efficiency would be 3.4%. That is as uncertain as the absorption near the edge.", "The shift exceeds the gap that it corrects, so the strength of the absorption near the edge is uncertain. Where that absorption is strong, the index is uncertain too, even at long wavelengths. In a magnet one shift for all transitions is crude, and those within an ion's own shell, which colour many such crystals, are missing. Its magnetic order, with its orbitals, has less symmetry than the given structure, and so adds to any difference between polarisations. Domains, or warmth, would average that part out. With Pu, spin–orbit coupling could lower the edge by anything from almost nothing to about 1.2 eV, and no value from this spectrum is corrected for that. If p, d or f levels of Pu form a band edge, spin–orbit coupling mixes them, which can brighten a weak or forbidden transition, though not one that parity forbids, and can shrink the spread between polarisations. r²SCAN misplaces the f levels of Pu, so the transitions from or to them are unreliable.", "The order of its spins splits polarisations that the given structure makes alike, so the spread of the onsets is unsure, and the birefringence may owe something to that order.", "A weaker band lies below the main absorption, and the onset at 1 per μm may be either's.", "The remaining notes are on the crystal's structure and ground state.", "The ground state's moments on plutonium are the spins alone, without the orbital moments that spin–orbit coupling brings. The real moments on plutonium, and their order, may be quite different, or they may vanish.", "A distortion to a lower symmetry strains the crystal by up to 0.3% and shifts atoms by up to 0.03 Å, which is averaged out in the structure that is given."]}, "run_times": {"this_property": ["HSE06 single point with band energies, 2 runs (14 atoms, 30 k-points, bands at 6 k-points, spin-polarised): 8.0 to 11 min each on 16 vCPUs (Intel Xeon).", "PBEsol+U single point, 2 runs (14 atoms, 12 k-points, spin-polarised): 13 to 19 s each on 4 vCPUs (Intel Xeon).", "PBEsol+U search for the lowest filling of the orbitals (14 atoms, 12 k-points, spin-polarised, light settings): 42 s on 4 vCPUs (Intel Xeon).", "r²SCAN single point with independent-particle optics, 2 runs (14 atoms, 144 k-points, spin-polarised): 2.5 min (1 k-point for the optics, 44 empty bands) and 15 min (75 empty bands, k·p interpolation between the k-points) on 16 vCPUs (Intel Xeon).", "Together these used 9.9 vCPU-hours."]}}